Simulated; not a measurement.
{"material": "amorphous Ge₂₁P₆Se₆₅S₈", "nominal_atomic_percent": {"Ge": 21.0, "P": 6.0, "S": 8.0, "Se": 65.0}, "how_its_cells_were_made": "A learned potential (a NEP) cooled 6 melts of about 100 atoms (starting temperature 1200 K) at 0.7 K/ps, under 0.3 GPa, and another, PET-MAD, annealed them. VASP, in r²SCAN+rVV10 without spin, then relaxed each glass's atoms and volume at 0 K. The melts were cooled under a load, which was chosen to bring six trial glasses near their measured densities. So fast a quench leaves more disorder than a real glass has, and the composition may really crystallise or unmix.", "cell": "Number 2 of 6. One cell's values scatter about the glass's.", "atoms_in_the_cell": {"Ge": 21, "P": 6, "S": 8, "Se": 65}, "structure": {"method": "A learned potential's quench, last relaxed in r²SCAN+rVV10 by our DFT code.", "cubic_cell_side_angstrom": 14.597, "positions_angstrom": {"Ge": [[9.36, 5.37, 5.25], [7.62, 10.6, 13.09], [13.5, 10.18, 2.08], [9.3, 14.04, 6.31], [4.65, 9.73, 7.04], [11.35, 4.88, 12.66], [2.87, 6.72, 7.89], [3.12, 3.2, 5.97], [9.43, 2.12, 3.98], [9.83, 1.97, 11.74], [9.8, 8.04, 11.93], [3.32, 1.45, 2.7], [3.56, 12.07, 9.58], [11.7, 13.93, 13.49], [6.43, 12.4, 5.15], [14.53, 7.01, 2.29], [3.48, 2.36, 13.64], [0.82, 3.76, 1.33], [6.53, 7.36, 12.99], [12.64, 13.15, 7.55], [0.23, 11.06, 8.92]], "P": [[0.67, 1.11, 7.4], [14.41, 13.01, 14.59], [7.77, 4.64, 2.58], [11.75, 8.07, 4.15], [8.24, 13.58, 13.2], [3.53, 7.42, 11.15]], "S": [[0.96, 6.62, 9.12], [7.81, 1.59, 10.79], [5.83, 9.44, 12.55], [4.14, 3.12, 3.93], [10.71, 3.94, 4.14], [13.22, 3.79, 13.2], [11.77, 7.03, 12.33], [13.0, 12.11, 13.24]], "Se": [[6.53, 8.58, 6.17], [5.77, 0.06, 4.53], [11.24, 6.86, 7.84], [6.57, 1.22, 12.56], [4.51, 2.52, 7.77], [9.72, 5.11, 7.59], [2.51, 8.78, 6.76], [13.31, 12.65, 9.75], [5.2, 3.21, 12.26], [9.51, 7.56, 4.32], [13.59, 12.54, 2.12], [5.1, 0.23, 7.67], [4.29, 11.68, 5.77], [10.84, 3.8, 10.61], [1.96, 12.32, 7.86], [5.13, 10.27, 9.28], [0.38, 9.01, 3.51], [4.81, 1.62, 0.87], [8.16, 1.49, 5.91], [13.72, 9.37, 14.41], [7.79, 12.43, 7.12], [5.95, 5.32, 1.42], [12.21, 6.55, 2.48], [10.21, 13.17, 4.3], [1.35, 5.29, 3.08], [1.19, 9.8, 10.68], [12.25, 11.18, 6.26], [2.21, 0.58, 12.68], [6.7, 12.35, 14.38], [3.54, 13.99, 3.78], [7.77, 2.37, 2.28], [4.68, 6.48, 9.38], [0.59, 3.02, 10.09], [11.18, 0.57, 3.53], [13.6, 9.62, 7.48], [4.84, 14.05, 9.92], [5.81, 7.95, 4.04], [9.33, 9.2, 14.0], [1.69, 5.99, 11.1], [7.11, 4.79, 4.8], [14.17, 14.19, 6.07], [9.84, 2.2, 14.1], [4.44, 6.26, 12.91], [0.57, 7.52, 0.08], [7.48, 11.18, 3.35], [1.04, 1.53, 2.11], [9.61, 4.54, 14.22], [13.09, 3.96, 0.83], [11.26, 9.94, 2.9], [8.68, 12.05, 11.54], [9.84, 13.37, 0.24], [7.35, 7.15, 0.61], [11.07, 14.58, 11.32], [5.58, 9.98, 2.8], [13.44, 0.51, 14.55], [10.87, 0.09, 7.92], [9.74, 8.64, 8.24], [3.42, 5.56, 5.92], [0.81, 2.74, 5.8], [2.11, 4.28, 14.02], [2.33, 11.64, 11.59], [2.28, 1.45, 10.49], [13.59, 1.89, 8.75], [8.03, 6.61, 11.28], [10.42, 9.62, 10.23]]}}, "density": {"method": "The volume that VASP's r²SCAN+rVV10 gave after the learned potential's quench.", "known_error": "It was about 4% under the measured density in 32 chalcogenide glasses and films.", "g_per_cm3": 3.79}, "thermal_conductivity": {"method": "Calculated by the harmonic theory of Allen and Feldman, in r²SCAN+rVV10 without spin, by our plane-wave PAW DFT code. That relaxed the cell's atoms again at its volume, to 0.003 eV/Å, and found its force constants by perturbation theory, at 300 eV and Γ. They were interpolated to 4×4×4 wavevectors, with the long-ranged forces of the Born charges. A mode's diffusivity sums its couplings to the others by the heat flux, and we gave that sum's delta function a Gaussian's standard deviation of 0.42 meV, which is four spacings of the lower half of the modes. The modes have Bose–Einstein statistics, and the structure is frozen at every temperature. Anharmonicity, the long free paths of sound waves, any electrons' heat and a film's interfaces are left out.", "known_error": "It usually reads low, and it failed its check on changes. For about 35 chalcogenide glasses and films at room temperature, it gave a median of about 0.75 of the measured value, and 0.6 to 1.15 for eight in ten. Most bulk selenides read about 0.7, as did Ge₂Sb₂Te₅, the best-measured film, while one laboratory's films and two Te-rich glasses mostly read high. It followed the changes among bulk Ge–Ga–Se glasses, but among like tellurides it did worse than assuming none. Other temperatures are unchecked, and many such glasses soften or crystallise below 600 K.", "at_300_k_w_per_m_k": 0.13, "along_x_y_and_z_at_300_k_w_per_m_k": [0.123, 0.155, 0.113], "by_temperature_w_per_m_k": {"100 K": 0.117, "150 K": 0.124, "200 K": 0.127, "250 K": 0.129, "300 K": 0.13, "400 K": 0.131, "500 K": 0.132, "600 K": 0.132}}, "dielectric_response": {"method": "Perturbation theory in r²SCAN+rVV10 by our DFT code, on one shifted k-point, with the ions' part from the harmonic modes at Γ. One soft mode can dominate that part in a cell.", "known_error": "These weren't checked against measurements, and defect levels in a quenched cell's gap can inflate them. In 99 chalcogenide cells the electronic constant was a median 6% above that of a method in VASP, and the static one 9%.", "electronic_dielectric_constant": 5.84, "static_dielectric_constant": 7.82, "mean_born_charges_e": {"Ge": 2.4, "P": 1.29, "S": -1.3, "Se": -0.73}}, "run_times": ["r²SCAN+rVV10 relaxation, perturbation theory with a field and Allen–Feldman sums in our DFT code (100 atoms): 846 s on 16 vCPUs (AMD EPYC)."]}